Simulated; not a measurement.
{"formula": "Nb2IrZn", "space_group": "Pmmm", "property": "optical response and colour of a metal", "method": {"name": "r²SCAN", "program": "dft", "known_error": "In our tests on 21 metals, its reflectance near 633 nm missed the measured one by 4 percentage points in the median, but by 19 to 28 in copper, TiN and AuAl₂, and in an earlier test by 38 in VN."}, "notes": ["The spectrum is that of independent particles, without local fields or spin–orbit coupling. The free electrons' damping isn't calculated, but taken as 0.1 eV. The transitions between bands are smeared by 0.1 eV, and their lifetimes, which would smooth peaks and dips, are left out.", "A reflectance is a flat surface's at normal incidence, and the colour is that of its mirror reflection in daylight. They and ε are means over polarisations. The film is free-standing and has that mean ε, and the sunlight is AM1.5G. The sphere is far smaller than the wavelength, and a value for a range is a mean over photon energy.", "The lowest plasmon is taken as the first energy at which ε₁ rises through zero with an ε₂ under 2, or under 5 if that zero is sharp. The strongest peak of energy loss can lie far higher. Over 8 eV ε₁ often grazes zero, so the plasmon can be many eV wide, and another zero could have counted. Its energy hasn't been tested against measurement."], "values": {"unscreened_plasma_energy_of_free_electrons_eV": 5.81, "least_unscreened_plasma_energy_over_polarisations_eV": 5.72, "polarisation_of_plasmon_and_onset": "none, as they are those of the mean ε", "lowest_plasmon_eV": 14.92, "interband_onset_eV": null, "reflectance_percent": {"450 nm": 52, "550 nm": 54, "633 nm": 56, "650 nm": 56}, "permittivity_at_633_nm": {"ε1": 0.03, "ε2": 23}, "interband_ε2": {"0.5 eV": 64, "0.75 eV": 54, "1 eV": 36, "1.25 eV": 25, "1.5 eV": 23, "2 eV": 22, "3 eV": 20, "5 eV": 12}, "colour_CIELAB": {"L*": 79, "a*": 0, "b*": 2, "C*": 2}, "sunlight_absorbed_by_an_opaque_piece_percent": 38, "daylight_through_a_10_nm_film_percent": 20, "width_of_hyperbolic_range_eV": 0.0, "absorption_of_a_small_sphere_in_water_um2_per_um3": {"400 to 700 nm": 12, "700 to 1350 nm": 5.1}, "mean_interband_ε2_from_800_to_2500_nm": 39}, "structure": {"cell": {"a": 2.85, "b": 4.021, "c": 5.514}, "sites": [["Nb", "2q", 0, 0, 0.2442], ["Ir", "1f", 0.5, 0.5, 0], ["Zn", "1h", 0.5, 0.5, 0.5]], "relaxed_in": "r²SCAN", "starting_structure": "a calculated one from the Alexandria database"}, "ground_state": {"method": "r²SCAN", "program": "dft", "energy_above_hull_meV_per_atom": 73, "magnetic_order": "none"}, "notes_on_the_results": {"notes": ["The free electrons' plasma energy is 5.81 eV (5.7 along a, 5.9 along b and 5.8 along c). The mean ε₁ first rises through zero at 1.66 eV, but with an ε₂ of 24 that is too damped to count as a plasmon. The lowest zero that is sharp, or has little loss, is the plasmon at 14.92 eV.", "The mean ε₂ of the transitions between bands is already over 1 at 0.3 eV, the lowest energy that is looked at, so no onset is given. A clear window, in which it stays under 1 just above the plasmon, is looked for only where the plasmon lies under 5 eV.", "At 633 nm, by axis, ε is 3.9 + 25i along a, 0.83 + 18i along b and −4.7 + 26i along c. Depending on the polarisation, it reflects 55% along a, 52% along b and 61% along c, a contrast of 10 points by the unrounded values.", "The absorption of a small sphere of it in water has no strong, clear peak between 0.5 and 5 eV, but rises to 44 μm² per μm³ by 5 eV. The sphere's plasmon needs ε₁ near −3.5 and a small ε₂.", "From 1.50 eV to 3.31 eV, ε₁ is negative for one polarisation and positive for another, and that is the widest of several such stretches. But to count as hyperbolic it has to be larger in size than ε₂ in both, and no such range is 0.05 eV wide. Within that stretch it comes nearest at 2.64 eV, where ε is 4.0 + 22i along a, −3.7 + 18i along b and 4.1 + 19i along c."]}, "run_times": {"this_property": ["r²SCAN single point with independent-particle optics (4 atoms, 924 k-points, 462-point k-mesh for the optics, 64 bands, k·p interpolation between the k-points): 64 s on 4 vCPUs (Intel Xeon)."]}}